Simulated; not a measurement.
{"formula": "Fe2Co3", "space_group": "R-3m", "property": "magnetocrystalline anisotropy and orbital moments", "method": {"name": "r²SCAN with spin–orbit coupling, in the projected form, by second variation, summed by tetrahedra", "program": "dft", "known_error": "On 20 ferromagnetic metals in our tests, given their measured structures and orders, it had the measured easy direction for 16 and the anisotropy constant within a factor of two for 10, but another order can reverse its sign. r²SCAN has no unique form for spins that can tilt. On 60 random magnets with small cells, in the DFT code but with smearing, older PAW data and coarser k-meshes, the spin–orbit part in its multicollinear form, which we trust less, differed from the projected form's by a median of 21%, and had the other sign for 6. In the projected form, second variation came within 10% of self-consistent runs for 56 of the 58 of those that had both."}, "notes": ["Spin–orbit coupling is added to the collinear state by second variation. In r²SCAN the spin moments within atomic spheres are Fe 2.98, Co1 1.95, Co2 2.01 μB. The magnetic atoms are taken to be those of Fe, Co1 and Co2.", "The anisotropy is for 0 K, and includes the dipolar energy. We haven't tested the orbital moments against measurements.", "An element's sites are numbered as they come in the structure.", "The remaining notes are on the crystal's structure and ground state.", "r²SCAN puts the magnetic metals Cr, Fe and Co too low in energy beside many of their compounds, so one that has been made can seem unstable, most of all where that element is among its competing phases.", "r²SCAN can give a metal moments that are too large, or that the real one lacks, and can choose the wrong order."], "caution": "The crystal's structure or ground state is in some doubt; see the notes after the results.", "values": {"anisotropy_constant_MJ_per_m3": -0.38, "anisotropy_energy_meV_per_magnetic_atom": -0.027, "easy_plane_at_right_angles_to": "c", "direction_is_clear_of_the_k_point_error": true, "field_that_turns_it_out_of_the_plane_T": 0.41, "spin_magnetisation_T": 2.33, "orbital_moments_μB": {"spins along c": {"Fe": 0.052, "Co1": 0.064, "Co2": 0.072}, "spins along a": {"Fe": 0.054, "Co1": 0.068, "Co2": 0.076}}}, "structure": {"cell": {"a": 3.995, "c": 12.273}, "sites": [["Fe", "6c", 0, 0, 0.3993], ["Co", "3a", 0, 0, 0], ["Co", "6c", 0, 0, 0.2009]], "relaxed_in": "r²SCAN", "starting_structure": "a calculated one from the Alexandria database"}, "ground_state": {"method": "r²SCAN", "program": "dft", "energy_above_hull_meV_per_atom": 28, "magnetic_order": "ferromagnetic"}, "notes_on_the_results": {"notes": ["The spins lie in the plane at right angles to c. Along c they cost 0.0268 meV per magnetic atom more, so K = −0.379 MJ/m³, to within about 0.036 from the k-points and how they are summed.", "In meV per magnetic atom, the energy along a less that along c is made of −0.0269 from spin–orbit coupling in second variation with smearing, −0.0011 from removing the smearing and +0.0012 from the dipolar fields between the atoms (without a sample's shape). Half the change in each element's spin–orbit energy is Fe −0.0170, Co −0.0098. That splits what two elements cause together equally between them, and would add up to the first part if second order were exact.", "Orbital moments are means over a site's atoms, projected on orthogonalised (Löwdin) atomic orbitals, in second variation, and positive where parallel to the atom's spin.", "As a magnet it has no easy axis, and so no magnetic hardness.", "The dipolar part is summed over the spin density of the run without spin–orbit coupling. It leaves out each atom's field on itself, taking an atom to be all the points that lie nearest to it.", "In its projected form, r²SCAN sees the spin density only along the direction that is being tested, so a tilt of the spins away from that direction has no exchange field.", "The finest k-mesh has 5,400 points. The directions' energies are summed on it by tetrahedra, which have no smearing but converge more slowly with the k-mesh. The density, the spin and orbital moments and the elements' shares have a Gaussian smearing of 0.1 eV. The PAW data and the cutoff, of 561 eV, are the defaults of the DFT code.", "The remaining notes are on the crystal's structure and ground state.", "Another structure of this formula, one from Alexandria in space group I4/mmm, lies 28 meV per atom below the crystal."]}, "run_times": {"this_property": ["r²SCAN single point (5 atoms, 675 k-points, spin-polarised): 25 s on 4 vCPUs (Intel Xeon).", "NumPy and SciPy, dipolar sum over the spin density: 4 s on 4 vCPUs (Intel Xeon).", "r²SCAN single point with force-theorem magnetic anisotropy, continued from the converged state (5 atoms, 675 k-points, 5,400-point k-mesh for the non-self-consistent bands, spin-polarised): 4.3 min on 4 vCPUs (Intel Xeon).", "Together these used 19 vCPU-minutes."]}}